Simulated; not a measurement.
{"material": "amorphous In₆₇Zn₁₈Sn₁₅ oxide", "family": "amorphous oxide semiconductors", "design": {"base": "In", "second": "Zn", "second_percent": 18, "third": "Sn", "third_percent": 15, "fourth": null, "fourth_percent": 0}, "nominal_atomic_percent": {"In": 26.96, "O": 59.76, "Sn": 6.04, "Zn": 7.24}, "method": "The learned potential PET-MAD-S 1.6 cooled 6 melts of about 99 atoms (starting temperature 3000 to 3300 K) at 66 to 200 K/ps, with its pressure corrected to DFT's, to 45% of their starting temperature, and then to 300 K in a few ps. r²SCAN+rVV10 then relaxed each glass's atoms and volume at 0 K. Springs kept the hot anions from pairing. So fast a quench leaves more disorder than a real glass has, and the composition may really crystallise or unmix. VASP then calculated the cells in r²SCAN+rVV10 at one k-point, without spin. A cell counts as relaxed if no force is over 0.15 eV/Å. A learned potential proposes how the ions follow a strain or a field, and directions in which it slides are pinned. That can leave one cell's modulus a fifth too high. The moduli are Voigt's averages, an upper bound. Neighbours are counted within 1.32 times the cation's usual distance to its three nearest anions, and their means are over the cations. The mean bond length averages each kind of bond's median. The formation energy is from the elements' crystals and molecules, whose runs had their own cutoff and k-meshes, with no correction. The electrons' responses are plain r²SCAN's. ε∞ is from our DFT code, by perturbation theory on a 3×3×3 mesh, with the cells as VASP had relaxed them. The ions' part of κ is VASP's, with Born charges from a finite field at one k-point. The spectrum is VASP's, of independent electrons on a 3×3×3 mesh, with the empty bands raised by HSE06's shift. Tauc's line is fitted where α is 30,000 to 200,000 per cm, and no gap is given where it ends well below the cells' lowest transitions. The index is at 633 nm, from our DFT code's ε∞, with that spectrum's dispersion.", "check_against_measurements": {"summary": "Against measurements on dense films and bulk glasses of oxides and oxynitrides, this method's mean error, and its root-mean-square error in a change, were: density 1% low and 5% (45 cases); Young's modulus 18% low and 21% (29 cases); index 1% high and 3% (34 cases); dielectric constant κ 3% low and 37% (76 cases); Tauc gap 13% low and 23% (31 cases, and 1 with no value). Over amorphous materials of all sorts, they were 1% high and 2% for 50 bond lengths, and 1% high and 13% for 53 coordination numbers. No formation energy or thermal conductivity was compared. Those cases had ε∞ from VASP's finite field at one k-point, so the index and κ with our DFT code's ε∞ haven't been compared with measurements.", "properties": {"density": {"bar": "met", "least_change_taken_as_resolved": "12%"}, "Young's modulus": {"bar": "missed, with an error in a change of 21% (23% among films), against a bar of 11% and 64% for predicting no change", "least_change_taken_as_resolved": "26%"}, "refractive index": {"bar": "missed, with an error in a change of 4.1% among films, against a bar of 3.5% and 19% for predicting no change", "least_change_taken_as_resolved": "7%"}, "dielectric constant κ": {"bar": "missed, with an error in a change of 37% (45% among films), against a bar of 15% and 90% for predicting no change", "least_change_taken_as_resolved": "57%"}, "mean bond length": {"bar": "missed, with an error in a change of 2.7% among films, against a bar of 2% and 22% for predicting no change", "least_change_taken_as_resolved": "4%"}, "mean coordination number": {"bar": "missed, with an error in a change of 13% (15% among films), against a bar of 10% and 69% for predicting no change", "least_change_taken_as_resolved": "17%"}}}, "density_g_per_cm3": {"mean": 6.656, "standard_error": 0.048, "cells": 6}, "youngs_modulus_gpa": {"mean": 106.077, "standard_error": 3.91, "cells": 6}, "refractive_index": {"mean": 2.185, "standard_error": 0.007, "cells": 4}, "static_dielectric_constant": {"mean": 16.001, "standard_error": 0.913, "cells": 4}, "mean_coordination": {"mean": 5.397, "standard_error": 0.048, "cells": 6}, "mean_bond_length_angstrom": {"mean": 2.12, "standard_error": 0.004, "cells": 6}, "formation_energy_ev_per_atom": {"mean": -1.744, "standard_error": 0.005, "cells": 6}, "reuss_lower_bound_on_youngs_modulus_gpa": 88.459, "neighbours": {"In": {"O": {"number": 5.606, "median_distance_angstrom": 2.158}}, "O": {"In": {"number": 2.527, "median_distance_angstrom": 2.158}, "Sn": {"number": 0.577, "median_distance_angstrom": 2.063}, "Zn": {"number": 0.53, "median_distance_angstrom": 2.003}}, "Sn": {"O": {"number": 5.694, "median_distance_angstrom": 2.063}}, "Zn": {"O": {"number": 4.372, "median_distance_angstrom": 2.003}}}, "notes_on_the_results": {"remarks": ["1 of the 6 melts showed Bragg peaks at first, and ended amorphous only when cooled again, faster.", "HSE06's highest filled and lowest empty levels at Γ, which may be a defect's, lie 1.50, 2.03, 2.14, 2.21 eV apart in the cells. It puts the six levels on each side of the gap 1.11 eV further apart, on average, than r²SCAN does.", "No Tauc gap is given, since the fitted line ends below the cells' lowest transitions.", "The cells' own indices are 2.192, 2.184, 2.197, 2.166, and those cells' mean density is 6.636 g/cm³."]}, "run_times": ["r²SCAN response to a field in our DFT code, 4 runs (97 to 102 atoms): 29 to 33 s each on one H100."]}